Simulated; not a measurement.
{"formula": "Tc(CO)3(OH)·H2O", "space_group": "I-4", "property": "electric field gradients and quadrupole couplings", "method": {"name": "r²SCAN+rVV10", "program": "dft", "known_error": "In our tests on 74 crystals, 83 quadrupole couplings of various elements lay typically 10% from the measured ones, and within 25% four times in five, though small ones can be far off."}, "notes": ["The gradients are for atoms at rest. Vzz is the tensor's principal value of largest size. A coupling is the size of eQVzz/h, for the isotope's tabulated quadrupole moment Q (Stone, IAEA, INDC(NDS)-0833, 2021). A site's number counts its element's sites in the structure's order.", "Our tests had no ²H. Where water or a CH₃, NH₃ or NH₄ group turns, a measured coupling is an average, and can be far smaller.", "The remaining notes are on the crystal's structure and ground state.", "In a crystal of molecules, the gap in r²SCAN+rVV10 was typically 35 to 45% narrower than by G₀W₀ in our tests."], "caution": "Some of these results are doubtful; see the notes after them.", "structure": {"cell": {"a": 11.473, "c": 8.718}, "sites": [["Tc", "8g", 0.035, 0.1473, 0.1356], ["H", "8g", 0.0149, 0.2986, 0.6374], ["H", "8g", 0.0361, 0.1835, 0.8306], ["H", "8g", 0.0717, 0.3848, 0.7508], ["C", "8g", 0.0255, 0.165, 0.3497], ["C", "8g", 0.0388, 0.7061, 0.1198], ["C", "8g", 0.1783, 0.2264, 0.1415], ["O", "8g", 0.0067, 0.3293, 0.7403], ["O", "8g", 0.0274, 0.1114, 0.8894], ["O", "8g", 0.0154, 0.1804, 0.48], ["O", "8g", 0.0815, 0.6156, 0.1066], ["O", "8g", 0.2271, 0.7675, 0.3526]], "relaxed_in": "r²SCAN+rVV10", "starting_structure": "a measured one from the Crystallography Open Database"}, "values": {"sites": {"Tc": {"Vzz_1e21_V_per_m2": 1.62, "asymmetry": 0.92, "isotope": "99Tc", "quadrupole_coupling_size_MHz": 5.06, "highest_NQR_line_MHz": 0.782}, "H1": {"Vzz_1e21_V_per_m2": 4.03, "asymmetry": 0.09, "isotope": "2H", "quadrupole_coupling_size_MHz": 0.279, "highest_NQR_line_MHz": 0.215}, "H2": {"Vzz_1e21_V_per_m2": 3.54, "asymmetry": 0.01, "isotope": "2H", "quadrupole_coupling_size_MHz": 0.244, "highest_NQR_line_MHz": 0.184}, "H3": {"Vzz_1e21_V_per_m2": 3.27, "asymmetry": 0.11, "isotope": "2H", "quadrupole_coupling_size_MHz": 0.226, "highest_NQR_line_MHz": 0.176}, "C1": {"Vzz_1e21_V_per_m2": -6.16, "asymmetry": 0.06}, "C2": {"Vzz_1e21_V_per_m2": -6.21, "asymmetry": 0.05}, "C3": {"Vzz_1e21_V_per_m2": -6.14, "asymmetry": 0.05}, "O1": {"Vzz_1e21_V_per_m2": -12.4, "asymmetry": 0.91, "Vzz_axis": "at 89° to the line to its nearest atom, an H", "isotope": "17O", "quadrupole_coupling_size_MHz": 7.69, "highest_NQR_line_MHz": 2.06}, "O2": {"Vzz_1e21_V_per_m2": 8.08, "asymmetry": 0.07, "Vzz_axis": "towards a neighbouring H", "isotope": "17O", "quadrupole_coupling_size_MHz": 5.0, "highest_NQR_line_MHz": 1.5}, "O3": {"Vzz_1e21_V_per_m2": -1.19, "asymmetry": 0.94, "Vzz_axis": "at 82° to its shortest bond (to C)", "isotope": "17O", "quadrupole_coupling_size_MHz": 0.735, "highest_NQR_line_MHz": 0.196}, "O4": {"Vzz_1e21_V_per_m2": 0.58, "asymmetry": 0.62, "Vzz_axis": "at 86° to its shortest bond (to C)", "isotope": "17O", "quadrupole_coupling_size_MHz": 0.359, "highest_NQR_line_MHz": 0.101}, "O5": {"Vzz_1e21_V_per_m2": -0.51, "asymmetry": 0.81, "Vzz_axis": "at 76° to its shortest bond (to C)", "isotope": "17O", "quadrupole_coupling_size_MHz": 0.313, "highest_NQR_line_MHz": 0.085}}}, "ground_state": {"method": "r²SCAN+rVV10", "program": "dft", "energy_above_hull_meV_per_atom": 107, "magnetic_order": "none"}, "notes_on_the_results": {"notes": ["By Löwdin's projections, O1's p orbital along the axis of Vzz holds 1.89 electrons, and the two across it 1.58 each on average; O2's p orbital along the axis of Vzz holds 1.55 electrons, and the two across it 1.77 each on average; O3's p orbital along the axis of Vzz holds 1.53 electrons, and the two across it 1.53 each on average. These counts move charge from anions to cations, so they compare only between sites with like neighbours, and to about 0.03 electron. In our tests such counts followed large changes of a gradient, but not always those of about 10%.", "Where the asymmetry is near 1, Vzz's sign and axis say little.", "The remaining notes are on the crystal's structure and ground state.", "Its volume ends 9% smaller than in the measured structure from which it began. The calculation leaves out thermal and zero-point expansion."]}, "run_times": {"this_property": ["r²SCAN+rVV10 single point with electric field gradients (48 atoms, 96 k-points): 63 s on 16 vCPUs (Intel Xeon).", "r²SCAN+rVV10 single point (48 atoms, 96 k-points): 48 s on 16 vCPUs (AMD EPYC).", "Together these used 30 vCPU-minutes."]}}